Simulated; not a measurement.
{"formula": "CaY2ZrO6", "space_group": "R3", "property": "effective masses", "method": {"name": "r²SCAN without spin–orbit coupling or phonons, as the bare bands' conductivity masses, averaged over each edge's carriers at 300 K", "program": "The DFT code and BoltzTraP2 26.3.1", "known_error": "We have no test on bands as narrow as its holes', whose masses depend strongly on the functional, and whose real carriers often hop as small polarons, while in our tests the electrons' masses of 12 semiconductors were 8% off HSE06's."}, "notes": ["A carrier's mass is the harmonic mean over directions.", "The distance to the next band is the least at one k-point, among the states within 0.1 eV of the edge.", "Coordinates of k are in the reciprocal axes of the conventional cell.", "The remaining notes are on the crystal's structure and ground state.", "The gap in r²SCAN is typically 20 to 30% too narrow, by our tests."], "structure": {"cell": {"a": 5.707, "c": 14.949}, "sites": [["Ca", "3a", 0, 0, 0], ["Y", "3a", 0, 0, 0.2188], ["Y", "3a", 0, 0, 0.7207], ["Zr", "3a", 0, 0, 0.5086], ["O", "9b", 0.01, 0.3697, 0.7807], ["O", "9b", 0.0586, 0.6748, 0.2741]], "relaxed_in": "r²SCAN", "starting_structure": "a calculated one from the Alexandria database"}, "values": {"electron_mass_mₑ": 2.1, "electron_masses_by_direction_mₑ": {"in the ab plane": 2.1, "along c": 2.2}, "electron_density_of_states_mass_mₑ": 2.2, "effective_density_of_conduction_states_at_300_K_per_cm3": 8.2e+19, "conduction_bottom_at": "Γ", "distance_to_the_next_conduction_band_eV": 0.03, "hole_mass_mₑ": 6.8, "hole_masses_by_direction_mₑ": {"in the ab plane": 6.3, "along c": 8.1}, "hole_density_of_states_mass_mₑ": 16, "effective_density_of_valence_states_at_300_K_per_cm3": 1.6e+21, "valence_top_at": "zone-boundary point k = (0.5, 0, 0.5)", "distance_to_the_next_valence_band_eV": 0.0}, "ground_state": {"method": "r²SCAN", "program": "dft", "energy_above_hull_meV_per_atom": 43, "magnetic_order": "none"}, "run_times": {"this_property": ["r²SCAN single point with band energies (10 atoms, 4×4×4 k-mesh, bands at 74 k-points): 17 s on 4 vCPUs (AMD EPYC).", "r²SCAN single point with band energies, 4 runs (10 atoms, 4×4×4 k-mesh): from 10 s (bands at 295 k-points) to 21 s (bands at 320 k-points) on 16 vCPUs (AMD EPYC), summing to 58 s.", "BoltzTraP2, band interpolation and Boltzmann transport (10 atoms, 7 bands, 595 irreducible k-points): 15 s on 4 vCPUs (AMD EPYC).", "Together these used 18 vCPU-minutes."]}}